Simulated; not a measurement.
{"formula": "Sm2Zr2O7", "space_group": "Fd-3m", "property": "effective masses", "method": {"name": "r²SCAN without spin–orbit coupling or phonons, as the bare bands' conductivity masses, averaged over each edge's carriers at 300 K", "program": "Our DFT code and BoltzTraP2 26.3.1", "known_error": "We have no test with 4f electrons in the core, and in our tests against HSE06 with spin–orbit coupling, r²SCAN's mean masses were 8% off for the electrons of 12 semiconductors and 13% off for the holes of nine, which were mostly too light."}, "notes": ["The distance to the next band is the least at one k-point, among the states within 0.1 eV of the edge.", "Real 4f levels, which are left out, can lie within the gap, and then take the place of a band edge.", "The remaining notes are on the crystal's structure and ground state.", "Sm is calculated as trivalent, with its 4f electrons held in the core, so their moment and levels are left out. Its PAW file is pslibrary's, regenerated with an added f projector that was set by agreement with VASP.", "Sm's empty 4f level may really lie below the conduction band, and narrow the gap.", "The gap in r²SCAN is usually too narrow, unless a real 4f level lies inside it."], "caution": "The crystal's structure or ground state is in some doubt; see the notes after the results.", "values": {"electron_mass_mₑ": 0.82, "electron_density_of_states_mass_mₑ": 0.78, "effective_density_of_conduction_states_at_300_K_per_cm3": 1.7e+19, "conduction_bottom_at": "Γ", "distance_to_the_next_conduction_band_eV": 1.32, "hole_mass_mₑ": 1.6, "hole_density_of_states_mass_mₑ": 6.3, "effective_density_of_valence_states_at_300_K_per_cm3": 4e+20, "valence_top_at": "X", "distance_to_the_next_valence_band_eV": 0.0}, "structure": {"origin_choice": 2, "cell": {"a": 10.619}, "sites": [["Sm", "16c", 0, 0, 0], ["Zr", "16d", 0.5, 0.5, 0.5], ["O", "8a", 0.125, 0.125, 0.125], ["O", "48f", 0.4133, 0.125, 0.125]], "relaxed_in": "r²SCAN", "starting_structure": "a calculated one from the Materials Project"}, "ground_state": {"method": "r²SCAN", "program": "our DFT code", "energy_above_hull_meV_per_atom": 0, "magnetic_order_without_4f_moments": "none"}, "notes_on_the_results": {"notes": ["Two bands meet at the valence top.", "The remaining notes are on the crystal's structure and ground state.", "Learned potentials relaxed some other structures of this formula and put them higher, and DFT didn't calculate them, so one may still be lower."]}, "run_times": {"this_property": ["Our DFT code, r²SCAN single point with band energies, 3 runs (22 atoms, 3×3×3 k-mesh): from 7 s (bands at 1 k-point) to 14 s (bands at 27 k-points) on 4 vCPUs (AMD EPYC), summing to 30 s.", "Our DFT code, r²SCAN single point with band energies, 4 runs (22 atoms, 3×3×3 k-mesh): from 11 s (bands at 88 k-points) to 21 s (bands at 320 k-points) on 16 vCPUs (AMD EPYC), summing to 70 s.", "BoltzTraP2, band interpolation and Boltzmann transport (22 atoms, 7 bands, 342 irreducible k-points): 9 s on 4 vCPUs (Intel Xeon).", "Together these used 21 vCPU-minutes."]}}